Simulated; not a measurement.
{"formula": "Zr3Ir2PdZnAl2", "space_group": "Amm2", "property": "optical response and colour of a metal", "method": {"name": "r²SCAN", "program": "dft", "known_error": "In our tests on 21 metals, its reflectance near 633 nm missed the measured one by 4 percentage points in the median, but by 19 to 28 in copper, TiN and AuAl₂, and in an earlier test by 38 in VN."}, "notes": ["The spectrum is that of independent particles, without local fields or spin–orbit coupling. The free electrons' damping isn't calculated, but taken as 0.1 eV. The transitions between bands are smeared by 0.1 eV, and their lifetimes, which would smooth peaks and dips, are left out.", "A reflectance is a flat surface's at normal incidence, and the colour is that of its mirror reflection in daylight. They and ε are means over polarisations. The film is free-standing and has that mean ε, and the sunlight is AM1.5G. The sphere is far smaller than the wavelength, and a value for a range is a mean over photon energy.", "The lowest plasmon is taken as the first energy at which ε₁ rises through zero with an ε₂ under 2, or under 5 if that zero is sharp. The strongest peak of energy loss can lie far higher. Over 8 eV ε₁ often grazes zero, so the plasmon can be many eV wide, and another zero could have counted. Its energy hasn't been tested against measurement."], "values": {"unscreened_plasma_energy_of_free_electrons_eV": 3.48, "least_unscreened_plasma_energy_over_polarisations_eV": 2.2, "polarisation_of_plasmon_and_onset": "along a", "lowest_plasmon_eV": 16.76, "interband_onset_eV": null, "reflectance_percent": {"450 nm": 53, "550 nm": 57, "633 nm": 56, "650 nm": 56}, "permittivity_at_633_nm": {"ε1": 4.2, "ε2": 27}, "interband_ε2": {"0.5 eV": 101, "0.75 eV": 33, "1 eV": 24, "1.25 eV": 22, "1.5 eV": 21, "2 eV": 26, "3 eV": 14, "5 eV": 11}, "colour_CIELAB": {"L*": 80, "a*": -2, "b*": 3, "C*": 4}, "sunlight_absorbed_by_an_opaque_piece_percent": 43, "daylight_through_a_10_nm_film_percent": 18, "width_of_hyperbolic_range_eV": 0.0, "absorption_of_a_small_sphere_in_water_um2_per_um3": {"400 to 700 nm": 13, "700 to 1350 nm": 5.1}, "mean_interband_ε2_from_800_to_2500_nm": 34}, "structure": {"cell": {"a": 3.444, "b": 12.423, "c": 7.266}, "sites": [["Zr", "2a", 0, 0, 0], ["Zr", "4d", 0, 0.2013, 0.3797], ["Ir", "4e", 0.5, 0.1701, 0.0813], ["Pd", "2a", 0, 0, 0.5891], ["Zn", "2b", 0.5, 0, 0.3193], ["Al", "4e", 0.5, 0.1291, 0.7182]], "relaxed_in": "r²SCAN", "starting_structure": "a calculated one from the Open Quantum Materials Database"}, "ground_state": {"method": "r²SCAN", "program": "dft", "energy_above_hull_meV_per_atom": 7, "magnetic_order": "none"}, "notes_on_the_results": {"notes": ["The free electrons' plasma energy is 3.48 eV (5.0 along a, 2.2 along b and 2.5 along c). The plasmon is given for light polarised along a, where the crystal conducts best. That polarisation's ε₁ first rises through zero at 1.41 eV, but with an ε₂ of 15 that is too damped to count as a plasmon. The lowest zero that is sharp, or has little loss, is the plasmon at 16.76 eV.", "Up to 8 eV, the mean ε₂ of the transitions between bands has a local peak of 27 at 1.8 eV. For light polarised along a, the ε₂ of the transitions between bands is already over 1 at 0.3 eV, the lowest energy that is looked at, so no onset is given. A clear window, in which it stays under 1 just above the plasmon, is looked for only where the plasmon lies under 5 eV.", "At 633 nm, depending on the polarisation, it reflects 54% along a, 58% along b and 56% along c, a contrast of 4 points.", "The absorption of a small sphere of it in water has no strong, clear peak between 0.5 and 5 eV, but rises to 48 μm² per μm³ by 5 eV. The sphere's plasmon needs ε₁ near −3.5 and a small ε₂.", "From 2.84 eV to 3.83 eV, ε₁ is negative for one polarisation and positive for another, and that is the widest of several such stretches. But to count as hyperbolic it has to be larger in size than ε₂ in both, and no such range is 0.05 eV wide. Within that stretch it comes nearest at 2.95 eV, where ε is 2.3 + 12i along a, −2.8 + 14i along b and −1.9 + 16i along c."]}, "run_times": {"this_property": ["r²SCAN single point with independent-particle optics (9 atoms, 396 k-points, 99-point k-mesh for the optics, 132 bands, k·p interpolation between the k-points): 1.7 min on 4 vCPUs (AMD EPYC)."]}}